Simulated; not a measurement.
{"formula": "Na2AcPuO6", "space_group": "P2_1/c", "property": "altermagnetism and spin splitting", "method": {"name": "r²SCAN+U (U = 1 eV on Pu)", "program": "dft", "known_error": "Its classing of a given order agreed with a second analysis for all 137 antiferromagnets in our tests, so it is as sure as the calculated order and structure."}, "notes": ["In the calculated order, spins are opposed in all of the Pu–Pu pairs at 5.80 Å and in none at 5.94 Å. The real crystal's pattern can be another.", "The values leave out spin–orbit coupling.", "The remaining notes are on the crystal's structure and ground state.", "The moments on plutonium are the spins alone, without the orbital moment, which opposes the spin and is usually as large or larger. The real moments on plutonium, and their order, may be quite different, or they may vanish.", "With spin–orbit coupling a gap in r²SCAN+U is usually too narrow, so it needn't be nearer the real one than the gap without.", "r²SCAN+U can choose the wrong magnetic order, or give one to a crystal that really has none."], "caution": "The crystal's structure or ground state is in some doubt; see the notes after the results.", "structure": {"cell": {"a": 5.8, "b": 6.099, "c": 10.2, "beta": 124.34}, "sites": [["Na", "4e", 0.2308, 0.039, 0.7327], ["Ac", "2a", 0, 0, 0], ["Pu", "2d", 0.5, 0, 0.5], ["O", "4e", 0.166, 0.1584, 0.4584], ["O", "4e", 0.2661, 0.7257, 0.4172], ["O", "4e", 0.3948, 0.0797, 0.2805]], "relaxed_in": "r²SCAN+U (U = 1 eV on Pu)", "starting_structure": "a calculated one from the Alexandria database"}, "values": {"is_altermagnet": false, "largest_spin_moment_within_a_sphere_μB": 1.26, "best_other_order_less_best_altermagnet_meV_per_magnetic_atom": -1.7}, "ground_state": {"method": "r²SCAN+U", "program": "dft", "energy_above_hull_meV_per_atom": 51, "magnetic_order": "antiferromagnetic"}, "notes_on_the_results": {"notes": ["It isn't an altermagnet, since a translation takes one spin's atoms to the other's, which makes the two spins' bands the same at every k-point. Of the orders that were searched, the best altermagnet lies 1.7 meV per Pu higher. That compares the best order of each sort on the structure and k-points of the search's rougher runs, and so leaves out what each gains by relaxing.", "The remaining notes are on the crystal's structure and ground state.", "The ground state's band edges weren't searched for again with spin–orbit coupling, so its gap with that may be too wide."]}}